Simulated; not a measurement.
{"material": "amorphous Hf₄₂Ti₃₁Ta₂₇ oxide", "family": "amorphous high-κ oxides", "design": {"base": "Hf", "second": "Ta", "second_percent": 27, "third": "Ti", "third_percent": 31, "fourth": null, "fourth_percent": 0, "nitrogen": 0}, "nominal_atomic_percent": {"Hf": 13.4, "O": 68.1, "Ta": 8.61, "Ti": 9.89}, "method": "One cell of this glass, which learned potentials quenched from the melt and DFT then relaxed. One cell's values scatter about the glass's. Springs kept the hot anions from pairing. So fast a quench leaves more disorder than a real glass has, and the composition may really crystallise or unmix. VASP then calculated the cells in r²SCAN+rVV10 at one k-point, without spin. A learned potential proposes how the ions follow a strain or a field, and directions in which it slides are pinned. That can leave one cell's modulus a fifth too high. The moduli are Voigt's averages, an upper bound. Neighbours are counted within 1.32 times the cation's usual distance to its three nearest anions, and their means are over the cations. The mean bond length averages each kind of bond's median. The formation energy is from the elements' crystals and molecules, with no correction. The electrons' responses are plain r²SCAN's. The spectrum is of independent electrons on a finer mesh, with the empty bands raised by HSE06's shift. Tauc's line is fitted where α is 30,000 to 200,000 per cm, and no gap is given where it ends well below the cells' lowest transitions. The index is at 633 nm, from ε∞ in a finite field, with that spectrum's dispersion.", "check_against_measurements": {"summary": "Against measurements on dense films and bulk glasses of oxides and oxynitrides, this method's mean error, and its root-mean-square error in a change, were: density 1% low and 5% (45 cases); Young's modulus 18% low and 21% (29 cases); index 1% high and 3% (34 cases); dielectric constant κ 3% low and 37% (76 cases); Tauc gap 13% low and 23% (31 cases, and 1 with no value). Over amorphous materials of all sorts, they were 1% high and 2% for 50 bond lengths, and 1% high and 13% for 53 coordination numbers. No formation energy or thermal conductivity was compared.", "properties": {"density": {"bar": "met", "least_change_taken_as_resolved": "12%"}, "Young's modulus": {"bar": "missed, with an error in a change of 21% (23% among films), against a bar of 11% and 64% for predicting no change", "least_change_taken_as_resolved": "26%"}, "refractive index": {"bar": "missed, with an error in a change of 4.1% among films, against a bar of 3.5% and 19% for predicting no change", "least_change_taken_as_resolved": "7%"}, "dielectric constant κ": {"bar": "missed, with an error in a change of 37% (45% among films), against a bar of 15% and 90% for predicting no change", "least_change_taken_as_resolved": "57%"}, "Tauc gap": {"bar": "missed, with an error in a change of 23%, against a bar of 9% and 39% for predicting no change", "least_change_taken_as_resolved": "26%"}, "mean bond length": {"bar": "missed, with an error in a change of 2.7% among films, against a bar of 2% and 22% for predicting no change", "least_change_taken_as_resolved": "4%"}, "mean coordination number": {"bar": "missed, with an error in a change of 13% (15% among films), against a bar of 10% and 69% for predicting no change", "least_change_taken_as_resolved": "17%"}}}, "atoms_in_the_cell": {"Hf": 13, "O": 66, "Ta": 8, "Ti": 10}, "density_g_per_cm3": 7.679, "youngs_modulus_gpa": 136.538, "mean_coordination": 6.258, "mean_bond_length_angstrom": 2.034, "formation_energy_ev_per_atom": -3.4, "bulk_modulus_gpa": 143.179, "shear_modulus_gpa": 50.907, "failures": [], "structure_from_the_learned_potential": {"cubic_cell_side_angstrom": 10.509, "positions_angstrom": {"Hf": [[1.076, 1.131, 2.777], [7.867, 6.129, 3.266], [2.572, 2.925, 0.052], [6.393, 0.72, 0.875], [1.188, 8.541, 4.175], [10.435, 6.949, 8.975], [3.68, 5.887, 3.963], [8.074, 1.068, 8.196], [7.735, 2.686, 3.027], [0.883, 4.347, 4.624], [3.95, 9.775, 3.453], [4.937, 2.288, 8.336], [8.085, 7.95, 0.687]], "O": [[9.587, 0.996, 9.572], [9.867, 5.352, 3.198], [10.27, 4.068, 0.802], [6.688, 10.025, 7.299], [0.748, 7.619, 2.388], [2.089, 9.848, 2.455], [4.342, 5.949, 5.951], [3.424, 3.832, 4.601], [6.854, 4.885, 9.836], [2.887, 2.465, 2.024], [1.187, 0.774, 7.37], [8.021, 2.077, 0.995], [1.052, 1.689, 0.809], [6.671, 1.968, 6.834], [3.206, 7.861, 3.758], [9.796, 4.402, 5.88], [7.804, 7.055, 5.264], [2.242, 4.929, 0.41], [4.567, 4.623, 2.544], [1.71, 10.064, 10.009], [9.793, 2.175, 2.617], [8.628, 8.121, 2.833], [3.884, 1.453, 6.78], [1.031, 3.086, 9.151], [7.303, 0.612, 3.157], [7.425, 4.448, 2.064], [0.871, 8.426, 7.942], [9.452, 6.477, 0.515], [4.036, 3.938, 7.753], [5.775, 2.582, 1.866], [3.417, 6.438, 8.515], [9.23, 10.036, 7.433], [6.557, 1.58, 9.438], [4.612, 3.507, 10.27], [7.394, 4.484, 4.593], [3.344, 1.155, 4.028], [4.038, 9.095, 8.277], [1.654, 3.612, 6.603], [6.18, 7.127, 7.322], [5.641, 9.778, 9.976], [10.486, 10.195, 3.978], [1.128, 5.59, 8.006], [8.799, 7.406, 7.762], [10.282, 10.135, 1.622], [4.784, 10.468, 1.842], [3.642, 1.294, 9.573], [1.95, 5.914, 5.38], [1.832, 5.184, 2.933], [7.808, 9.868, 1.138], [2.308, 9.9, 5.294], [8.372, 2.057, 4.959], [9.262, 5.171, 8.638], [6.872, 6.71, 1.603], [5.348, 9.948, 4.882], [9.076, 2.73, 7.627], [3.278, 8.372, 0.441], [5.735, 6.393, 3.987], [5.834, 2.162, 4.348], [1.257, 7.06, 0.078], [8.13, 9.788, 5.006], [6.967, 4.758, 7.053], [6.983, 7.616, 9.532], [10.339, 7.892, 5.446], [4.711, 6.114, 0.505], [1.138, 2.249, 4.572], [9.911, 8.766, 10.005]], "Ta": [[6.723, 0.608, 5.25], [2.284, 1.205, 5.902], [0.308, 10.066, 8.631], [4.3, 2.775, 3.3], [2.894, 5.255, 7.095], [0.522, 5.651, 1.519], [5.786, 4.607, 0.922], [7.499, 5.971, 8.468]], "Ti": [[9.815, 2.3, 0.607], [5.85, 8.782, 8.326], [8.836, 9.909, 2.969], [3.158, 6.557, 10.293], [8.838, 8.412, 6.155], [3.716, 9.827, 9.896], [8.187, 3.502, 6.043], [0.169, 3.883, 7.841], [1.042, 8.936, 0.977], [6.261, 6.055, 5.723]]}}, "structure_relaxed_by_dft": {"cubic_cell_side_angstrom": 10.467, "positions_angstrom": {"Hf": [[1.062, 1.13, 2.785], [7.851, 6.081, 3.236], [2.553, 2.908, 0.061], [6.385, 0.751, 0.876], [1.192, 8.491, 4.178], [10.387, 6.913, 8.944], [3.675, 5.871, 3.927], [8.042, 1.063, 8.162], [7.738, 2.675, 3.032], [0.894, 4.335, 4.595], [3.93, 9.711, 3.362], [4.933, 2.309, 8.319], [8.026, 7.917, 0.67]], "O": [[9.545, 0.981, 9.53], [9.857, 5.32, 3.196], [10.243, 4.058, 0.787], [6.612, 10.042, 7.223], [0.727, 7.592, 2.384], [2.053, 9.802, 2.451], [4.325, 5.961, 5.91], [3.379, 3.836, 4.592], [6.813, 4.82, 9.75], [2.829, 2.492, 2.04], [1.205, 0.755, 7.339], [8.01, 2.065, 0.994], [1.038, 1.653, 0.807], [6.638, 2.024, 6.839], [3.204, 7.819, 3.687], [9.765, 4.347, 5.861], [7.814, 6.98, 5.226], [2.237, 4.926, 0.4], [4.567, 4.61, 2.536], [1.71, 10.008, 9.998], [9.76, 2.204, 2.636], [8.571, 8.062, 2.808], [3.902, 1.433, 6.765], [1.019, 3.059, 9.124], [7.24, 0.62, 3.137], [7.448, 4.417, 2.013], [0.879, 8.385, 7.918], [9.401, 6.448, 0.511], [4.039, 3.956, 7.721], [5.767, 2.575, 1.892], [3.416, 6.455, 8.465], [9.183, 9.979, 7.414], [6.548, 1.588, 9.419], [4.593, 3.487, 10.247], [7.441, 4.366, 4.497], [3.325, 1.124, 3.98], [4.002, 9.096, 8.342], [1.664, 3.628, 6.58], [6.159, 7.165, 7.253], [5.695, 9.745, 9.931], [10.443, 10.144, 3.991], [1.122, 5.562, 7.996], [8.763, 7.376, 7.741], [10.205, 10.121, 1.638], [4.658, 10.441, 1.676], [3.627, 1.298, 9.561], [1.931, 5.933, 5.35], [1.855, 5.18, 2.916], [7.751, 9.816, 1.161], [2.349, 9.812, 5.273], [8.307, 1.957, 4.98], [9.218, 5.14, 8.6], [6.815, 6.639, 1.571], [5.331, 9.861, 4.773], [9.042, 2.716, 7.609], [3.27, 8.336, 0.504], [5.752, 6.348, 3.952], [5.75, 2.136, 4.393], [1.252, 7.05, 0.078], [8.072, 9.715, 4.967], [6.931, 4.769, 6.963], [6.924, 7.562, 9.477], [10.297, 7.85, 5.442], [4.698, 6.098, 0.481], [1.145, 2.229, 4.583], [9.864, 8.734, 9.988]], "Ta": [[6.658, 0.596, 5.264], [2.309, 1.169, 5.867], [0.324, 10.028, 8.601], [4.274, 2.771, 3.298], [2.875, 5.26, 7.056], [0.543, 5.644, 1.511], [5.794, 4.609, 0.919], [7.464, 5.945, 8.414]], "Ti": [[9.789, 2.296, 0.579], [5.784, 8.78, 8.292], [8.772, 9.856, 2.984], [3.15, 6.554, 10.244], [8.792, 8.37, 6.128], [3.751, 9.833, 10.011], [8.135, 3.455, 6.016], [0.159, 3.865, 7.795], [1.0, 8.906, 0.98], [6.216, 6.085, 5.706]]}}, "run_times": ["melt and quench on the learned potential PET-MAD-S 1.6 (with VASP's single points, to correct its pressure), 6 runs (97 to 101 atoms): 7,148 to 10,676 s each on 4 vCPUs (AMD EPYC).", "r²SCAN+rVV10 relaxation in VASP, 6 runs (97 to 101 atoms): 486 to 4,263 s each on 16 vCPUs (AMD EPYC, Intel Xeon).", "r²SCAN response to a field in VASP, 4 runs (97 to 101 atoms): 903 to 2,137 s each on 16 vCPUs (AMD EPYC, Intel Xeon).", "r²SCAN+rVV10 force constants in VASP, 4 runs (97 to 101 atoms): 569 to 2,149 s each on 16 vCPUs (AMD EPYC, Intel Xeon).", "r²SCAN+rVV10 elastic constants in VASP, 5 runs (97 to 101 atoms): 926 to 1,771 s each on 16 vCPUs (AMD EPYC, Intel Xeon).", "HSE06 levels in VASP, 4 runs (97 to 101 atoms): 177 to 321 s each on 16 vCPUs (AMD EPYC).", "r²SCAN optical spectrum in VASP, 4 runs (97 to 101 atoms): 550 to 977 s each on 16 vCPUs (AMD EPYC, Intel Xeon).", "r²SCAN+rVV10 elastic constants in VASP, with no result: 1,001 s on 16 vCPUs (Intel Xeon)."]}